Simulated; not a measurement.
{"formula": "TeO2", "space_group": "P4_12_12", "property": "a dopant's or impurity's charge states, levels and formation energy", "of": {"defect": "Ni on Te's site"}, "series": ["Guests on Te's site in TeO2 (P4_12_12)", "Ni on Te's site in different crystals"], "results": {"r²SCAN": {"method": {"name": "r²SCAN supercell at one k-point, searched from several starting structures in PBEsol, corrected for its size, and set against HSE06's band edges", "program": "VASP 6.6.1 for the supercells and the alignment of the band edges, and our DFT code for the host's permittivities, gap in HSE06 and competing phases, with our own scripts for the search, the relaxations and the size correction", "known_error": "As it's run here, against 45 measured levels of 3d metals on a site (19 in Si or Ge), this method was 0.21 eV off on average, or 17% of the gap (101% at worst), and mostly too high, where guessing mid-gap is 24% off. Any that it didn't find in the gap (8) count as at its edge. That missed our pass mark, since it often mistook the change from one guest to another. As it's run here, 30 levels of 3d metals were 0.19 eV from measured ones on average, or 22% of their mean depth, and mostly too high. Any that it didn't find in the gap (1) count as at its edge. The tests of the method as it's run here weren't blind: the calculation, and our rules for which values count, were refined after results on those cases had been seen, though nothing was fitted to them. With earlier builds and no larger supercell, a blind test passed our mark on 28 levels of Ti to Cu, nearly all in tetrahedral semiconductors, whose depths were 0.18 eV from measured ones on average (21% of the mean depth), though both in gaps of over 3.5 eV were 0.8 eV too high. Formation energies were checked only for 8 interstitial 3d metals in Si, and were 0.43 eV (16%) from measured ones on average, and mostly too low.", "formation_energies": "They are VASP's, and aren't shifted to our DFT code's, since no repeat in that code gave one. Only one of the host's elements is set by our DFT code's formation energy of the host. VASP's PAW files here are lighter, and on 247 binary compounds such files' formation energies differed from our DFT code's by 2% on average, but by up to 0.6 eV an ion in oxides."}, "values": {"stable_charges": null, "transition_levels": null, "formation_energy_with_fermi_level_at_valence_band_top_eV": null, "formation_energy_with_fermi_level_in_mid_gap_eV": null}}, "HSE06": {"method": {"name": "HSE06 supercell at one k-point, with the atoms relaxed from where r²SCAN left them after a search in PBEsol, and also from where the other hybrid did, and corrected for its size", "program": "Our DFT code, after the semilocal runs in VASP 6.6.1, with our own scripts for the search, the relaxations and the size correction", "known_error": "As it's run here, against 45 measured levels of 3d metals on a site (19 in Si or Ge), this method was 0.18 eV off on average, or 16% of the gap (101% at worst), where guessing mid-gap is 24% off. Any that it didn't find in the gap (7) count as at its edge. That missed our pass mark, since it often mistook the change from one guest to another. As it's run here, 30 levels of 3d metals were 0.18 eV from measured ones on average, or 21% of their mean depth. Any that it didn't find in the gap (5) count as at its edge. The tests of the method as it's run here weren't blind: the calculation, and our rules for which values count, were refined after results on those cases had been seen, though nothing was fitted to them."}, "values": {"stable_charges": null, "transition_levels": null}}, "DD-RSH-CAM": {"method": {"name": "DD-RSH-CAM supercell at one k-point, with the atoms relaxed from where r²SCAN left them after a search in PBEsol, and corrected for its size", "program": "Our DFT code, after the semilocal runs in VASP 6.6.1, with our own scripts for the search, the relaxations and the size correction", "known_error": "As it's run here, against 42 measured levels of 3d metals on a site (19 in Si or Ge), this method was 0.23 eV off on average, or 19% of the gap (89% at worst), where guessing mid-gap is 24% off. Any that it didn't find in the gap (7) count as at its edge. That missed our pass mark, since it often mistook the change from one guest to another. It gave no value for 3 more. As it's run here, 27 levels of 3d metals were 0.44 eV from measured ones on average, or 51% of their mean depth. We count that as a miss. Any that it didn't find in the gap (7) count as at its edge. It gave no value for 3 more, which may be the harder ones. The tests of the method as it's run here weren't blind: the calculation, and our rules for which values count, were refined after results on those cases had been seen, though nothing was fitted to them."}, "values": {"stable_charges": null, "transition_levels": null}}}, "explaining_quantities": {"about": "These are for the first supercell, and the charges that came out stable, except those whose energy is only an estimate. Each functional relaxes from the last one's structure, and stops once it's predicted to gain under 8 meV more (16 in r²SCAN, after its first step), so distances may be a few hundredths of an Å off its own minimum, or still the last one's. One k-point can split bonds that should be equal, by as much as 6% for a soft centre in a narrow gap, and so a splitting of that size doesn't show a real distortion. A guest's move off its site may be false too. Orbitals are Kohn–Sham ones at the supercell's one k-point, which misses the band edges, and count from that functional's own valence-band top with no correction for the cell's charge, so they aren't transition levels. The nearest atoms needn't all be bonded.", "host_band_edges_on_r²SCAN's_structure_with_the_mean_potentials_aligned": {"r²SCAN": {"valence_band_top_eV": 0.0, "conduction_band_bottom_eV": 3.41}, "HSE06": {"valence_band_top_eV": -0.56, "conduction_band_bottom_eV": 3.61}}, "r²SCAN": {"moments_and_shares": "within VASP's atomic spheres", "nearest_atoms_of_the_replaced_atom_Å": {"O": [1.88, 1.88, 2.12, 2.12]}, "by_charge": {"+3": {"is_settled": false, "nearest_atoms_Å": {"O": [1.87, 1.89, 1.94, 1.96]}, "guest_off_its_site_Å": 1.13, "largest_move_of_a_host_atom_Å": 1.7, "the_cell's_moment_μB": 3, "moment_on_the_guest_μB": 1.75, "highest_filled_orbital": {"eV": 0.21, "percent_on_the_guest": 3}, "lowest_empty_orbital": {"eV": 0.96, "percent_on_the_guest": 35}}, "-1": {"is_settled": false, "nearest_atoms_Å": {"O": [1.83, 1.83, 1.91, 1.91]}, "largest_move_of_a_host_atom_Å": 0.24, "the_cell's_moment_μB": 1, "moment_on_the_guest_μB": 0.89, "highest_filled_orbital": {"eV": 0.14, "percent_on_the_guest": 18}, "lowest_empty_orbital": {"eV": 0.95, "percent_on_the_guest": 49}}, "-2": {"is_settled": false, "nearest_atoms_Å": {"O": [1.91, 1.91, 2.01, 2.01]}, "guest_off_its_site_Å": 0.31, "largest_move_of_a_host_atom_Å": 0.23, "the_cell's_moment_μB": 2, "moment_on_the_guest_μB": 1.65, "highest_filled_orbital": {"eV": 0.41, "percent_on_the_guest": 54}, "lowest_empty_orbital": {"eV": 2.71, "percent_on_the_guest": 86}}, "-3": {"is_settled": false, "nearest_atoms_Å": {"O": [1.93, 1.93, 2.08, 2.07]}, "guest_off_its_site_Å": 0.75, "the_cell's_moment_μB": 1, "moment_on_the_guest_μB": 1.01, "highest_filled_orbital": {"eV": 1.94, "percent_on_the_guest": 89}, "lowest_empty_orbital": {"eV": 3.3, "percent_on_the_guest": 3}}}}, "HSE06": {"moments_and_shares": "Hirshfeld's and Voronoi's, in our DFT code", "nearest_atoms_of_the_replaced_atom_Å": {"O": [1.87, 1.87, 2.11, 2.11]}, "by_charge": {"+3": {"is_settled": false, "nearest_atoms_Å": {"O": [1.93, 1.95, 2.0, 2.01]}, "guest_off_its_site_Å": 1.17, "largest_move_of_a_host_atom_Å": 1.65, "the_cell's_moment_μB": 3, "moment_on_the_guest_μB": 1.77, "highest_filled_orbital": {"eV": 0.2, "percent_on_the_guest": 0}, "lowest_empty_orbital": {"eV": 2.53, "percent_on_the_guest": 7}}, "0": {"is_settled": false, "nearest_atoms_Å": {"O": [1.93, 1.97, 1.97, 2.19]}, "guest_off_its_site_Å": 0.21, "largest_move_of_a_host_atom_Å": 0.9, "the_cell's_moment_μB": 2, "moment_on_the_guest_μB": 1.78, "highest_filled_orbital": {"eV": -0.01, "percent_on_the_guest": 2}, "lowest_empty_orbital": {"eV": 2.96, "percent_on_the_guest": 17}}, "-2": {"is_settled": false, "nearest_atoms_Å": {"O": [1.9, 1.9, 2.01, 2.01]}, "guest_off_its_site_Å": 0.3, "largest_move_of_a_host_atom_Å": 0.23, "the_cell's_moment_μB": 2, "moment_on_the_guest_μB": 1.74, "highest_filled_orbital": {"eV": 0.03, "percent_on_the_guest": 7}, "lowest_empty_orbital": {"eV": 4.2, "percent_on_the_guest": 2}}, "-4": {"is_settled": false, "nearest_atoms_Å": {"O": [1.9, 1.94, 2.05, 2.14]}, "guest_off_its_site_Å": 0.67, "largest_move_of_a_host_atom_Å": 0.71, "the_cell's_moment_μB": 0, "moment_on_the_guest_μB": 0.41, "highest_filled_orbital": {"eV": 2.01, "percent_on_the_guest": 23}, "lowest_empty_orbital": {"eV": 3.89, "percent_on_the_guest": 18}}}}}, "structure": {"host": {"relaxed_in": "r²SCAN", "relaxed_by": "our DFT code", "cell": {"a": 4.844, "c": 7.703}, "sites": [["Te", "4a", 0.0299, 0.0299, 0], ["O", "8b", 0.1388, 0.2619, 0.1841]], "starting_structure": "a measured one from the Crystallography Open Database"}, "defect_in_r²SCAN": {"supercell_vectors_Å": [[-9.689, 0.0, 0.0], [0.0, -9.689, 0.0], [-4.844, -4.844, 7.703]], "the_16_nearest_atoms_from_the_guest_by_charge_Å": {"+3, not settled": [["O", -0.14, 0.91, -1.63], ["O", 1.54, -1.01, -0.44], ["O", -1.06, -0.85, 1.38], ["O", 0.6, 0.99, 1.58], ["O", -1.05, 1.94, -1.54], ["Te", -0.11, -0.18, 2.92], ["O", -2.97, -1.04, -0.55], ["O", 1.3, -1.56, 2.5], ["Te", 2.24, -2.16, 0.84], ["Te", -2.57, -2.35, 0.73], ["O", 0.69, -3.53, 0.37], ["Te", 2.35, 2.63, 1.02], ["Te", -2.61, 2.59, 0.72], ["O", -1.22, -3.18, -1.67], ["O", -1.66, 0.96, 3.32], ["O", -0.56, -1.27, -3.58]], "-1, not settled": [["O", 0.19, 0.76, 1.65], ["O", 0.75, 0.19, -1.65], ["O", -1.46, 1.16, -0.42], ["O", 1.16, -1.46, 0.42], ["O", -1.12, -1.83, -2.48], ["O", -1.83, -1.12, 2.48], ["Te", 2.01, 1.71, -1.96], ["Te", 1.71, 2.01, 1.96], ["O", 3.14, 1.16, -0.55], ["O", 1.16, 3.15, 0.55], ["Te", 1.71, -2.58, 1.82], ["Te", -2.58, 1.71, -1.82], ["Te", -0.61, -0.64, -3.86], ["Te", -0.64, -0.61, 3.86], ["O", -1.64, -3.58, -0.5], ["O", -3.58, -1.64, 0.51]], "-2, not settled": [["O", 0.3, 0.93, 1.64], ["O", 0.93, 0.3, -1.64], ["O", -1.53, 1.22, -0.47], ["O", 1.22, -1.53, 0.47], ["O", -1.01, -1.7, -2.48], ["O", -1.7, -1.01, 2.49], ["Te", 1.78, 2.08, 1.95], ["Te", 2.08, 1.78, -1.95], ["O", 3.27, 1.27, -0.54], ["O", 1.27, 3.27, 0.54], ["Te", -2.6, 1.83, -1.85], ["Te", 1.83, -2.6, 1.85], ["O", -1.51, -3.46, -0.5], ["O", -3.46, -1.51, 0.5], ["Te", -0.52, -0.49, -3.87], ["Te", -0.49, -0.52, 3.87]], "-3, not settled": [["O", -0.25, 0.64, 1.8], ["O", 0.64, -0.24, -1.8], ["O", -1.74, 1.02, -0.5], ["O", 1.02, -1.74, 0.5], ["Te", 1.32, 1.7, 1.91], ["Te", 1.7, 1.32, -1.91], ["O", 0.88, 3.04, 0.62], ["O", 3.04, 0.88, -0.62], ["O", -1.33, -2.08, -2.58], ["O", -2.08, -1.34, 2.58], ["Te", 1.52, -2.87, 1.86], ["Te", -2.87, 1.53, -1.86], ["O", -1.3, 2.88, -2.45], ["O", 2.88, -1.3, 2.45], ["Te", -0.83, -0.84, -3.92], ["Te", -0.83, -0.83, 3.92]]}}}, "notes": {"on all the methods": ["Charges from +4 to −4 were calculated, in a supercell of 48 atoms whose images lie 9.7 Å apart. There, at one mean-value k-point, away from Γ, VASP relaxed 57 defect structures with PBEsol, and then, with r²SCAN, the best at each charge that the defect held. A relaxation stops, often at its first step in the second functional, once it is predicted to gain under 4 meV more in the first or 8 meV in the second (16 after its first step), and that gain is counted. One that runs out of steps may have up to 50 meV left. The size correction (after Kumagai and Oba) uses a static permittivity of 19 to 24 by axis.", "Every value leaves out spin–orbit coupling, which in r²SCAN narrows the host's gap by 0.09 eV (3%).", "The host was relaxed with its symmetry kept. On a coarser k-mesh that both codes took, VASP's gap with the supercell's PAW files differs from our DFT code's in HSE06 by +0.014 eV (+0.3%), and in DD-RSH-CAM by −0.061 eV (−1.2%). The conduction-band bottom is set by our DFT code's gap, so depths below it from VASP's cells would change by as much against VASP's own.", "DD-RSH-CAM's share of exact exchange comes from the electronic permittivity in r²SCAN, and wasn't made self-consistent. Fitted to the screening in the random-phase approximation on r²SCAN's bands, its inverse range is 1.34 Å⁻¹.", "The search can miss a lower structure. In the quickest 59 settled defects of a random sample, twelve further random starting structures at each charge that they held lowered the least energy at some Fermi level by over 0.1 eV in 8, in r²SCAN's first supercell, and by up to 1.3 eV (26% of that gap). This record's search had no such random structures.", "To scale any error here, 0.1 eV is 2.4% of this crystal's gap in HSE06. The tests and other runs of ours that the methods' notes cite mostly used earlier builds of the programs."], "on r²SCAN": ["At a charge of +2, HSE06's search found another spin lower, by up to 0.33 eV. That may not have been run or counted in r²SCAN, so its energy there may be too high, and a level wrong or missing.", "The band edges are HSE06's, by our DFT code, 4.2 eV apart, with the top placed by VASP. Aligned by the mean electrostatic potential, HSE06's valence-band top lies 0.56 eV below r²SCAN's, and its conduction-band bottom 0.20 eV above r²SCAN's, whose gap is 3.41 eV with the supercell's settings. Unless it is said below, a deep level stays put while those edges move, so its depth changes by that edge's shift.", "The defect's levels aren't settled, since at a charge of +4 a rearrangement reached the far half of the cell. Started from the same rearrangement, the perfect supercell gains nothing that matters in PBEsol, so the rearrangement is the defect's own, and reaches too far for this cell.", "The study goes on without counting those runs of the defect, so none of the numbers below is settled. That leaves no calculated state at a charge of +4, though one there may be stable. It may lie far lower, so any formation energy below may be far too high, and any charge beyond those that were calculated is a guess. As the Fermi level rises through the gap, the defect's charge goes from +3 to −1, then −2, then −3. (+3/−1) lies 0.98 eV above the valence-band top and 3.18 eV below the conduction-band bottom.", "At a charge of −2, with two unpaired electrons and 86% of the atoms' spin on one Ni, it has 4 O at 1.91 to 2.01 Å, where Te had 4 O at 1.88 to 2.13 Å, and lies 0.3 Å off the site. At a charge of −3, with one unpaired electron and 89% of the atoms' spin on one Ni, it has 4 O at 1.93 to 2.08 Å, where Te had 4 O at 1.88 to 2.13 Å, and lies 0.8 Å off the site. At a charge of −1, with one unpaired electron and 78% of the atoms' spin on one Ni, it has 4 O at 1.83 to 1.91 Å, where Te had 4 O at 1.88 to 2.13 Å, and lies 0.5 Å off the site. At a charge of +3, with three unpaired electrons and 63% of the atoms' spin on one Ni, it has 4 O at 1.87 to 1.96 Å, where Te had 4 O at 1.88 to 2.13 Å (of which 1 O is now 2.69 Å away), and lies 1.1 Å off the site, and 2 O atoms have moved 1.3 to 1.7 Å off their sites, and two O have formed a bond of 1.38 Å.", "Formation energy, not settled: 1.48 eV with the Fermi level in mid-gap (0.46 eV at the valence-band top and −3.29 eV at the conduction-band bottom), under the conditions of growth that favour the defect most, with chemical potentials, counted from the elements at 0 K, of −1.58 eV for Ni and −0.97 eV for Te, in equilibrium with O₂ gas at 1000 K and 1 bar and solid Ni₂Te₃O₈ from the Materials Project. Where the energy is below zero, the defect would form until it had moved the Fermi level.", "At a charge of −1 the defect can capture an electron from the conduction-band bottom, which frees 2.91 eV. Its luminescence isn't settled, since its levels aren't, so these numbers are only for information. The atoms then move, by 3.0 amu^½ Å in mass-weighted distance, and give 0.96 eV to phonons, so the emission peaks at 1.95 eV. Of that relaxation, 0.39 eV is the correction for the cell's size, mostly for the ions' polarisation beyond it. The motion and its forces are only those within the cell. By the forces that set off that motion, the phonons' mean energy is 63 meV, and so the Huang–Rhys factor is 15. That makes the band 0.58 eV wide at half its height in the cold, and 0.63 eV at 300 K. The two states' parabolas cross 0.99 eV up, which is the classical barrier to capture without light. Any error in HSE06's gap passes into these energies.", "Where Ni has a partly filled d or f shell, its levels are less sure, since r²SCAN misplaces such a shell. The spin isn't settled, since with three unpaired electrons the charge of −1 lies only about 0.11 eV higher than with one. No sure result came of the search for a distortion that traps a hole at a charge of −4, so a lower state at a charge of −3 may have been missed.", "These further numbers aren't settled. A state at a charge of +4 isn't counted, since a rearrangement reached the far half of the cell. If it is counted, then by r²SCAN's own states, at +4, +3, +2, +1, 0, −1, −2, −3 and −4, (+4/+3) lies 0.45 eV above the valence-band top.", "The chemical potentials rest on energies at 0 K in r²SCAN, by our DFT code, of the elements, the host and any competing phases, each relaxed within its symmetry and searched for lower magnetic states in small cells. Those phases were picked from lists of known and predicted crystals by earlier calculations and learned potentials' estimates, so one may have been missed. Unmeasured cells that seem to be only the host with a little of the guest weren't counted.", "Only the nearest neighbours are listed, so longer bonds may be left out."], "on HSE06": ["The defect's levels aren't settled, since at a charge of +4 a rearrangement reached the far half of the cell. Started from the same rearrangement, the perfect supercell gains nothing that matters in PBEsol, so the rearrangement is the defect's own, and reaches too far for this cell. The study goes on without counting those runs of the defect, so none of the numbers below is settled. That leaves no calculated state at a charge of +4, though one there may be stable. It may lie far lower, so any formation energy below may be far too high, and any charge beyond those that were calculated is a guess.", "Our DFT code then relaxed the perfect cell and 17 of the defect's structures in HSE06, on the same lattice. The perfect cell's atoms moved by up to 0.02 Å, which gained 0.09 eV, and the defect's structures were given the same moves beforehand. The valence-band top and the gap of 4.20 eV are HSE06's by our DFT code for the crystal's own cell, whose atoms were relaxed likewise, but on a k-mesh and with its symmetry kept. That widened the gap by 0.03 eV.", "At each structure's end our DFT code searched for a lower electronic state, with the net spin free. The atoms were held in that search, so it can miss a state that is lower only once they have moved. At a charge of +2 the state that counts is that search's, with opposed moments and no net spin, and lies 0.33 eV below the state with two unpaired electrons from which the search began, which is part of its gain on relaxing. At a charge of −4 the state that counts is that search's, with opposed moments and no net spin, and lies 0.24 eV below the state with no net spin from which the search began, which is part of its gain on relaxing.", "At a charge of +2 the defect was also relaxed from the structure and spin that it has in DD-RSH-CAM, which gave no clearly lower state that it holds tightly. At a charge of 0 the defect was also relaxed from the structure and spin that it has in DD-RSH-CAM, which gave the state that counts, whose gain on relaxing is from there. At a charge of −3 the defect was also relaxed from the structure and spin that it has in DD-RSH-CAM, which gave no clearly lower state that it holds tightly. At a charge of −4 the defect was also relaxed from the structure and spin that it has in DD-RSH-CAM, which gave no clearly lower state that it holds tightly.", "As the Fermi level rises through the gap, the defect's charge goes from +3 to 0, then −2, then −4. (+3/0) lies 0.89 eV above the valence-band top and 3.31 eV below the conduction-band bottom. It takes more than one electron at once (negative U), and there the charge +2 lies 0.53 eV higher and +1 lies 0.12 eV higher. (0/−2) lies 1.04 eV above the valence-band top and 3.16 eV below the conduction-band bottom. It takes more than one electron at once (negative U), and there the charge −1 lies 0.43 eV higher. (−2/−4) lies 3.75 eV above the valence-band top and 0.45 eV below the conduction-band bottom. It takes more than one electron at once (negative U), and there the charge −3 lies 0.10 eV higher.", "At a charge of −2, with two unpaired electrons and 87% of the atoms' spin on one Ni, it has 4 O at 1.90 to 2.01 Å, where Te had 4 O at 1.87 to 2.12 Å, and lies 0.3 Å off the site. At a charge of 0, with two unpaired electrons and 89% of the atoms' spin on one Ni, it has 4 O at 1.93 to 2.19 Å, where Te had 4 O at 1.87 to 2.12 Å, and one O atom has moved 0.9 Å off its site. At a charge of −4, it has 4 O at 1.90 to 2.14 Å, where Te had 4 O at 1.87 to 2.12 Å, and lies 0.7 Å off the site, and one Te atom has moved 0.7 Å towards the defect's site. At a charge of +3, with three unpaired electrons and 59% of the atoms' spin on one Ni, it has 4 O at 1.93 to 2.01 Å, where Te had 4 O at 1.87 to 2.12 Å (of which 1 O is now 2.67 Å away), and lies 1.2 Å off the site, and 2 O atoms have moved 1.4 to 1.6 Å off their sites, and two O have formed a bond of 1.29 Å.", "The defect's own relaxation in HSE06 gained 0.27 eV at +3, 0.48 eV at +2, 0.46 eV at +1, 0.16 eV at 0, 0.17 eV at −1, 0.01 eV at −2, 0.04 eV at −3 and 0.88 eV at −4.", "At a charge of 0 the defect can capture an electron from the conduction-band bottom, which frees 2.73 eV. Its luminescence isn't settled, since its levels aren't, so these numbers are only for information. The atoms then move, by 10.0 amu^½ Å in mass-weighted distance, and give 1.83 eV to phonons, so the emission peaks at 0.90 eV. Of that relaxation, 0.24 eV is the correction for the cell's size, mostly for the ions' polarisation beyond it. The motion and its forces are only those within the cell. By the forces that set off that motion, the phonons' mean energy is 53 meV, and so the Huang–Rhys factor is 34. That makes the band 0.73 eV wide at half its height in the cold, and 0.83 eV at 300 K. The two states' parabolas cross 0.11 eV up, which is the classical barrier to capture without light. Any error in HSE06's gap passes into these energies. This capture is at the level (0/−1), 1.47 eV above the valence-band top and 2.73 eV below the conduction-band bottom. That isn't among the levels above, since the state at a charge of −1 misses being stable by 0.43 eV where it comes nearest. In that state, with three unpaired electrons and 60% of the atoms' spin on one Ni, it has 4 O at 1.90 to 2.00 Å, where Te had 4 O at 1.87 to 2.12 Å, and lies 0.3 Å off the site.", "Where Ni has a partly filled d or f shell, its levels are less sure, since its starting structures and spins come from semilocal functionals, and a hybrid too can misplace such a shell. No sure result came of the search for a distortion that traps a hole at a charge of −4, so a lower state at a charge of −3 may have been missed.", "These further numbers aren't settled. A state at a charge of +4 isn't counted, since a rearrangement reached the far half of the cell before the hybrid's own relaxation. If it is counted, then by HSE06's own states, at +4, +3, +2, +1, 0, −1, −2, −3 and −4, (+4/+3) lies 0.36 eV above the valence-band top.", "Only the nearest neighbours are listed, so longer bonds may be left out."], "on DD-RSH-CAM": ["The defect's levels aren't settled, since at a charge of +4 a rearrangement reached the far half of the cell. Started from the same rearrangement, the perfect supercell gains nothing that matters in PBEsol, so the rearrangement is the defect's own, and reaches too far for this cell. The study goes on without counting those runs of the defect, so none of the numbers below is settled. That leaves no calculated state at a charge of +4, though one there may be stable. It may lie far lower, so any formation energy below may be far too high, and any charge beyond those that were calculated is a guess.", "Our DFT code then relaxed the perfect cell and 13 of the defect's structures in DD-RSH-CAM, on the same lattice. The perfect cell's atoms moved by up to 0.05 Å, which gained 0.74 eV, and the defect's structures were given the same moves beforehand. The valence-band top and the gap of 4.97 eV are DD-RSH-CAM's by our DFT code for the crystal's own cell, whose atoms were relaxed likewise, but on a k-mesh and with its symmetry kept. That widened the gap by 0.08 eV. DD-RSH-CAM's share of exact exchange falls from 100% at short range to 20% at long range, which is the inverse of the crystal's electronic permittivity, and is half way between at 0.4 Å.", "At each structure's end our DFT code searched for a lower electronic state, with the net spin free. The atoms were held in that search, so it can miss a state that is lower only once they have moved. At a charge of 0 the state that counts is that search's, with two unpaired electrons, and lies 1.79 eV below the state with no net spin from which the search began, which is part of its gain on relaxing.", "Its levels in DD-RSH-CAM aren't settled, since not every run finished soundly.", "That puts (+3/−1) 3.18 eV, (−1/−2) 2.91 eV and (−2/−3) 0.60 eV below HSE06's conduction-band bottom.", "These further numbers aren't settled. A state at a charge of +4 isn't counted, since a rearrangement reached the far half of the cell before the hybrid's own relaxation. A state at a charge of +3 isn't counted, since in the hybrid even the atoms far from the defect moved a long way. Another state at a charge of −4 isn't counted, since our DFT code's search led to an electronic state 1.54 eV lower, for which there is no sound result. If they are counted, then by DD-RSH-CAM's own states, at +4, +3, +2, +1, 0, −1, −2, −3 and −4, (+4/+3) lies 1.08 eV above the valence-band top, (+3/0) lies 1.22 eV above the valence-band top, (0/−2) lies 1.59 eV above the valence-band top, the metastable (−3/−4) lies 0.32 eV below the conduction-band bottom, (−2/−4) lies 0.23 eV below the conduction-band bottom and the uncounted state at a charge of −4 misses being stable by 0.26 eV."]}, "run_times": ["HSE06 single point, with a search for lower states, in our DFT code, 2 runs (48 atoms): 451 to 493 s each on 8 vCPUs (Intel Xeon).", "HSE06 relaxation, with a search for lower states, in our DFT code, 19 runs (48 atoms): 309 to 2,606 s each on 8 vCPUs (AMD EPYC, Intel Xeon).", "HSE06 band edges of the host in our DFT code (12 atoms): 13 s on 16 vCPUs (AMD EPYC).", "HSE06 relaxation of the host's own cell in our DFT code (12 atoms): 64 s on 8 vCPUs (Intel Xeon).", "HSE06 band edges of the host in our DFT code (12 atoms): 73 s on 8 vCPUs (Intel Xeon).", "DD-RSH-CAM single point, with a search for lower states, in our DFT code (48 atoms): 229 s on 8 vCPUs (AMD EPYC).", "DD-RSH-CAM relaxation, with a search for lower states, in our DFT code, 15 runs (48 atoms): 555 to 8,710 s each on 8 vCPUs (AMD EPYC, Intel Xeon).", "DD-RSH-CAM band edges of the host in our DFT code (12 atoms): 32 s on 16 vCPUs (AMD EPYC).", "DD-RSH-CAM relaxation of the host's own cell in our DFT code (12 atoms): 380 s on 8 vCPUs (Intel Xeon).", "DD-RSH-CAM band edges of the host in our DFT code (12 atoms): 66 s on 8 vCPUs (AMD EPYC)."]}